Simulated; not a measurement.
{"formula": "Ba2GeSi", "space_group": "Amm2", "property": "relaxed structure and formation energy", "method": {"name": "r²SCAN", "program": "dft", "known_error": "On alloys and other crystals with few anions or none in our tests, it missed measured formation enthalpies by 0.05 eV per atom and volumes by 1.5% on average. Its competing phases and elements may have used any of our builds. Put on one zero, their energies agreed within 0.13 meV per atom in nine of ten, but about one magnetic run in fifty ended in another state."}, "notes": ["A learned potential took the relaxation's first steps, and DFT finished it. No distortion of lower symmetry was looked for, except any that an order of spins or orbitals brings, so the crystal may be unstable against one.", "The hull is built from a list of measured and predicted phases of these elements, in the same method. Most of those were relaxed by a learned potential and then loosely by DFT, which in a few left the potential's cell as it was.", "The states at the Fermi level are averaged over about 0.1 eV.", "A label such as Ba1 counts that element's sites, in the structure's order.", "The formation energy is relative to bcc Ba, diamond Ge and diamond Si.", "Our list of phases has no other structure of this formula, so none was compared."], "structure": {"cell": {"a": 4.228, "b": 5.076, "c": 12.057}, "sites": [["Ba", "2a", 0, 0, 0], ["Ba", "2b", 0.5, 0, 0.2759], ["Ge", "2a", 0, 0, 0.699], ["Si", "2b", 0.5, 0, 0.5773]], "relaxed_in": "r²SCAN", "before_relaxation": {"source": "a calculated one from the Open Quantum Materials Database", "space_group": "Amm2", "cell": {"a": 4.232, "b": 5.063, "c": 12.222}, "sites": [["Ba", "2a", 0, 0, 0], ["Ba", "2b", 0.5, 0, 0.2767], ["Ge", "2a", 0, 0, 0.699], ["Si", "2b", 0.5, 0, 0.5775]]}}, "values": {"formation_energy_eV_per_atom": -0.618, "energy_above_hull_meV_per_atom": 7, "cohesive_energy_eV_per_atom": 3.77, "band_gap_eV": 0.0, "states_at_fermi_level_per_eV_per_atom": 0.24, "unenhanced_sommerfeld_coefficient_mJ_per_K2_per_mol_of_atoms": 0.56, "density_g_per_cm3": 4.82, "volume_Å3_per_atom": 32.34, "magnetic_order": "none", "dimensions_of_bonding": 3, "is_polar": true, "nearest_neighbours_Å": {"Ge–Si": 2.57, "Ba–Ge": 3.43, "Ba–Si": 3.43}, "neighbours": {"Ba1": "4 Si at 3.43 Å, 3 Ge (2 at 3.49 and 1 at 3.63 Å) and 8 Ba (2 at 3.94, 2 at 4.23 and 4 at 4.27 Å)", "Ba2": "4 Ge at 3.43 Å, 3 Si (2 at 3.49 and 1 at 3.63 Å) and 8 Ba (2 at 3.94, 2 at 4.23 and 4 at 4.27 Å)", "Ge": "2 Si at 2.57 Å (110° apart) and 7 Ba (4 at 3.43, 2 at 3.49 and 1 at 3.63 Å)", "Si": "2 Ge at 2.57 Å (110° apart) and 7 Ba (4 at 3.43, 2 at 3.49 and 1 at 3.63 Å)"}, "lowest_mixture_of_other_formulas": [{"formula": "BaGe", "space_group": "Cmcm", "share_of_atoms": 0.5, "formation_energy_eV_per_atom": -0.719, "structure_is_from": "the Materials Project"}, {"formula": "BaSi", "space_group": "Cmcm", "share_of_atoms": 0.5, "formation_energy_eV_per_atom": -0.531, "structure_is_from": "the Materials Project"}], "energy_above_that_mixture_meV_per_atom": 7}, "notes_on_the_results": {"notes": ["The relaxed crystal is itself among the listed phases, one from OQMD.", "No moments survive from a start with parallel spins.", "It has no gap, as the valence and conduction bands overlap, by at least 0.33 eV."]}, "run_times": {"relaxation_and_ground_state": ["The learned potential PET-MAD, first guess at the structure, which DFT may not use (4 atoms): 12 s on 4 vCPUs (AMD EPYC).", "r²SCAN single point, 3 runs (4 atoms): from 6 s (240 k-points, light settings) to 11 s (240 k-points, spin-polarised, light settings) on 4 vCPUs (AMD EPYC), summing to 26 s.", "r²SCAN relaxation (4 atoms, 336 k-points, 5 steps): 20 s on 4 vCPUs (AMD EPYC).", "r²SCAN relaxation (4 atoms, 1,760 k-points, 5 steps): 24 s on 16 vCPUs (AMD EPYC).", "r²SCAN single point with band energies, 3 runs (4 atoms, 336 k-points): from 10 s (bands at 29 k-points) to 23 s (bands at 268 k-points) on 4 vCPUs (AMD EPYC), summing to 44 s.", "r²SCAN single point with band energies (4 atoms, 336 k-points, bands at 893 k-points): 13 s on 16 vCPUs (AMD EPYC).", "Together these used 17 vCPU-minutes."]}}